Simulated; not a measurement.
{"series": "Guests put into the same voids of amorphous Ni₅₀Ta₅₀, in which only the guest changes", "guest": "Si", "host": "amorphous Ni₅₀Ta₅₀", "what": "One extra Si atom, put in turn into each cell's roomiest void and the roomiest that lies 4.5 Å or more from that, and the lowest way that was found out of the place in which it comes to rest. That can be the site of a host atom, which it has pushed away. These are single hops, often uphill or with neighbours moving too, and not a path across the film.", "method": "Plane-wave PAW DFT in our DFT code, in neutral cells at the host's own lattice, with a Gaussian smearing of 0.1 eV and no vibrational terms. r²SCAN relaxed the atoms to about 0.025 eV/Å, and ran climbing-image elastic bands to 0.06, at the one k-point (¼, ¼, ¼) and without the program's default test that a top has only one unstable direction. Its energies are single points with a search for lower electronic states, on a shifted 2×2×2 mesh, with a smooth cutoff centred on 510 eV, and are extrapolated to no smearing. PBEsol and RPBE have the same structures, scaled to the host's volume in that functional, with no relaxation or search of their own, so a very low barrier can come out negative. They start from r²SCAN's state, or for a foreign guest from V to Ni afresh, with a moment on it.", "search": "The learned potential PET-MAD-S 1.6 let the guest fall, up to six times, to any lower state that it found within 2 Å or behind a barrier under 0.3 eV. It then pulled it in up to 16 directions until it rested in a well 2 Å or more away, and relaxed up to six of those paths. r²SCAN ran up to four of the lowest. From r²SCAN's start, another learned potential then made bands to up to 32 points around the guest, and r²SCAN ran up to three of the lowest. Where r²SCAN met a lower start, both searches proposed again from there, for up to six rounds in all. r²SCAN's lowest band from the last start that moves the guest 1.8 Å or more is given, with any that ends in a well preferred.", "definitions": "The solution energy is the cell's with the guest, less the host's and that of an atom of the guest's element. Where the host relaxed to a lower state once the guest was taken out, that state is the reference (host_settled_by_eV). The barrier is the path's top over its start, and the top over the element is the sum of those two. Any settling of the glass along the path counts in its top and end. An element's reference is its crystal, relaxed in each functional: diamond-type Si. A rate is (kT/h) exp(−barrier/kT), with that prefactor assumed, for a guest that is already at the start. It ignores the hop back, and so is no rate of diffusion. Neighbours lie within 0.45 Å of the sum of the two covalent radii. Charges and volumes are Bader's, and are null where the program warned of unstable basins at or beside the guest, and for Be, whose charges proved erratic. Moments are Hirshfeld's, and in a host that is otherwise no magnet a small one on the cell alone may be an artefact. atoms_near lists those within 3.6 Å of the guest, by their x, y and z from it in Å. band is at the one k-point, and gives each image's distance of the guest from its start in Å, and its energy in eV. Of the other bands, an unfinished one was usually stopped as too high, so its top is no saddle, and one to no well ends under 0.05 eV below its top. band's_warnings are the program's own codes. estimated_change_at_a_relaxed_volume_eV comes from the pressures and the bulk modulus, and isn't included in any value.", "lab_check": "This missed its check. In 16 scored cases in glasses of metals alone, the main method's mean barrier was on average 48% from the measured activation energy of diffusion (Hahn et al., 1987; Dörner and Mehrer, 1991; Sharma et al., 1994; Faupel et al., 2003; Rigoni et al., 2024), and too low in all, where our mark was 20%. So these single hops' barriers and rates shouldn't be taken for those of long-range diffusion. Changes between guests in one glass were off by a mean of 0.18 eV, or 65% of their measured size, and 8 of the 8 over 0.3 eV had the right sign. Ag's mean barrier in CuZr was 32% over a doubtful measurement that we had set aside beforehand. No solution energy was checked.", "known_errors": "Sites differ, so in nitrides and carbides a case's mean solution energy has a standard error of about 0.24 eV (34% of its typical size), and its mean barrier one of 0.23 eV (18%). In other hosts those are 0.16 eV (26%) and 0.18 eV (16%). A missed path leaves a barrier too high, and a missed site leaves a solution energy too high and usually its barrier too low. A settling of the glass that no run exposed counts as binding, and leaves a solution energy too low. The later rounds of the search lowered the first round's top by over 0.1 eV in 161 of 791 voids. In 5% of hops the motion across the top is chiefly the host's, so the barrier of the guest's own step may differ. In 15 cases, a search twice as hard from another seed moved 90 solution energies by a mean of 0.24 eV (31% of their mean size): 22 down and 14 up by over 0.1 eV, and at worst by 2.0. It moved 88 barriers by a mean of 0.29 eV (22% of their mean size): 22 down and 24 up by over 0.1 eV, and at worst by 2.5. It moved those 15 cases' mean barriers by a mean of 0.16 eV (12% of their mean size). Going from the one k-point to the mesh moved 1309 barriers of voids and vacancies by a mean of 0.05 eV (5% of their mean size), and a 3×3×3 mesh then moved 16 voids' barriers by a mean of 0.02 eV (1% of their mean size). VASP's r²SCAN, on the same structures, differed from 23 barriers by a mean of 0.005 eV (0.5% of their mean size). The test of a top's order left 13 voids' barriers unchanged, 12 of them in metallic glasses. Three more, in trial cells of nitrides, gave no comparison, as the repeat found a lower start. No larger cell was tried.", "the_host": {"cells": "3 periodic cells with no surface, chosen from four or five for a low energy and no strong Bragg peak, though so small a cell can be partly ordered or demixed. Learned potentials quenched them from the melt (NEP89, under 1 GPa, at about 2 and 8 K/ps). The learned PET-MAD-S 1.6 annealed each briefly and kept whichever of 450 or more local disturbances, swaps of unlike atoms among them, lowered it, and r²SCAN relaxed it to about zero stress. Such a glass can still settle further, and a deposited film can be more porous, less pure or crystalline.", "atoms_in_a_cell": {"Ni": 50, "Ta": 50}, "in_r²SCAN_without_spin": {"density_g_cm3": 13.91, "one_cell's_rough_bulk_modulus_GPa": 230, "states_at_the_Fermi_level_per_eV_and_atom": 0.83, "mean_Bader_charges_e": {"Ni": -0.81, "Ta": 0.81}}}, "over_the_voids": {"solution_energy_eV": {"count": 6, "mean": {"r²SCAN": -0.68, "PBEsol": -0.83, "RPBE": -0.64}, "r²SCAN's_range": [-1.11, 0.07], "r²SCAN's_standard_error": 0.18, "methods'_agreement_beyond_0.05_eV": {"on_each_member's_sign": {"agree": 5, "disagree": 1}, "on_each_pair's_order": {"agree": 12, "disagree": 1, "too_close_to_tell": 2}}}, "barrier_eV": {"count": 6, "mean": {"r²SCAN": 1.13, "PBEsol": 1.13, "RPBE": 1.03}, "r²SCAN's_range": [0.52, 1.54], "r²SCAN's_standard_error": 0.15, "methods'_agreement_beyond_0.05_eV": {"on_each_member's_sign": {"agree": 6, "disagree": 0}, "on_each_pair's_order": {"agree": 13, "disagree": 0, "too_close_to_tell": 2}}}, "top_over_the_element_eV": {"count": 6, "mean": {"r²SCAN": 0.45, "PBEsol": 0.3, "RPBE": 0.39}, "r²SCAN's_range": [-0.05, 1.07], "r²SCAN's_standard_error": 0.16, "methods'_agreement_beyond_0.05_eV": {"on_each_member's_sign": {"agree": 5, "disagree": 0, "too_close_to_tell": 1}, "on_each_pair's_order": {"agree": 13, "disagree": 0, "too_close_to_tell": 2}}}}, "voids": [{"cell": 1, "solution_energy_eV": {"r²SCAN": -1.11, "PBEsol": -1.22, "RPBE": -0.96}, "barrier_eV": {"r²SCAN": 1.34, "RPBE": 1.26}, "top_over_the_element_eV": {"r²SCAN": 0.23, "PBEsol": 0.14, "RPBE": 0.29}, "end_over_start_eV": {"r²SCAN": 0.39, "PBEsol": 0.38, "RPBE": 0.37}, "log10_of_the_hop's_rate_per_s": {"100 °C": {"r²SCAN": -5.2, "PBEsol": -5.4, "RPBE": -4.1, "spread": 1.3}, "400 °C": {"r²SCAN": 3.1, "PBEsol": 3.0, "RPBE": 3.7, "spread": 0.7}}, "in_r²SCAN": {"start's_distance_from_the_void_Å": 1.0, "at_the_start": {"neighbours": {"Ni": {"count": 3, "shortest_Å": 2.28, "mean_Å": 2.29}, "Ta": {"count": 7, "shortest_Å": 2.58, "mean_Å": 2.76}}, "charge_e": -0.59, "volume_Å³": 14.3, "moment_μB": 0.0}, "host_atoms_displaced_over_1_Å_at_the_start": {"Ni": 2}, "rise_in_the_cell's_pressure_on_insertion_GPa": 1.69, "estimated_change_at_a_relaxed_volume_eV": {"solution_energy": -0.06, "barrier": -0.04}, "at_the_top": {"neighbours": {"Ni": {"count": 3, "shortest_Å": 2.15, "mean_Å": 2.34}, "Ta": {"count": 6, "shortest_Å": 2.51, "mean_Å": 2.71}}, "charge_e": -0.41, "volume_Å³": 14.2, "moment_μB": 0.0, "atoms_near": "Ni -1.48 1.43 0.62; Ni 1.52 -0.33 -1.58; Ta 0.48 0.15 2.45; Ta -0.79 0.62 -2.37; Ta -0.54 -2.30 -1.08; Ta 1.90 -1.58 0.92; Ni -2.47 -0.54 -0.81; Ta 2.02 2.01 0.65; Ta -2.31 -0.77 1.74; Ni -0.20 -2.44 1.92; Ni 1.58 2.13 -1.86"}, "moving_most_across_the_top": "the guest", "at_the_end": {"neighbours": {"Ni": {"count": 5, "shortest_Å": 2.21, "mean_Å": 2.38}, "Ta": {"count": 5, "shortest_Å": 2.53, "mean_Å": 2.67}}, "charge_e": -0.4, "volume_Å³": 13.3, "moment_μB": 0.0}, "jump_Å": 2.45, "neighbours_left_behind": 4, "other_atoms_that_moved_over_1_Å": ["Ta 1.5", "Ni 1.5"], "band": [[0.0, 0.0], [0.1, 0.12], [0.5, 0.74], [1.1, 1.23], [1.7, 0.97], [2.1, 0.55], [2.5, 0.26]], "other_bands'_tops_eV": ["1.23", "1.23", "1.23", "1.74 (unfinished)"], "moved_with_spin": false, "rise_in_the_cell's_pressure_from_start_to_top_GPa": 0.57}}, {"cell": 1, "solution_energy_eV": {"r²SCAN": -0.63, "PBEsol": -0.76, "RPBE": -0.6}, "barrier_eV": {"PBEsol": 0.85, "RPBE": 0.86}, "top_over_the_element_eV": {"PBEsol": 0.1, "RPBE": 0.26}, "end_over_start_eV": {"PBEsol": 0.68, "RPBE": 0.64}, "log10_of_the_hop's_rate_per_s": {"100 °C": {"r²SCAN": -0.1, "PBEsol": 1.3, "RPBE": 1.3, "spread": 1.4}, "400 °C": {"r²SCAN": 5.9, "PBEsol": 6.7, "RPBE": 6.7, "spread": 0.8}}, "in_r²SCAN": {"start's_distance_from_the_void_Å": 0.4, "at_the_start": {"neighbours": {"Ni": {"count": 3, "shortest_Å": 2.26, "mean_Å": 2.31}, "Ta": {"count": 6, "shortest_Å": 2.51, "mean_Å": 2.63}}, "charge_e": -0.68, "volume_Å³": 13.9, "moment_μB": 0.0, "atoms_near": "Ni -2.20 -0.09 0.51; Ni -0.77 -0.66 -2.06; Ni 1.62 -0.11 1.75; Ta 0.76 2.26 0.79; Ta 1.72 -1.53 -1.02; Ta -0.14 -1.92 1.66; Ta -1.48 1.67 -1.31; Ta 1.58 1.07 -1.99; Ta -1.04 0.72 2.57; Ni -0.62 -2.70 -0.78; Ni 3.23 0.56 0.08; Ni -2.32 2.36 1.07"}, "host_atoms_displaced_over_1_Å_at_the_start": {}, "rise_in_the_cell's_pressure_on_insertion_GPa": 1.9, "estimated_change_at_a_relaxed_volume_eV": {"solution_energy": -0.07, "barrier": -0.01}, "at_the_top": {"neighbours": {"Ni": {"count": 3, "shortest_Å": 2.38, "mean_Å": 2.43}, "Ta": {"count": 6, "shortest_Å": 2.46, "mean_Å": 2.69}}, "charge_e": -0.67, "volume_Å³": 15.0, "moment_μB": 0.0, "atoms_near": "Ni 0.95 -0.85 2.02; Ni -1.50 -1.37 -1.30; Ta -0.33 1.72 1.73; Ni 2.45 -0.04 0.46; Ta 0.83 -2.32 -0.44; Ta 1.37 -0.12 -2.12; Ta -2.35 0.94 -0.75; Ta 0.32 2.56 -1.23; Ni -2.78 -0.70 1.07; Ta -1.02 -2.23 1.97; Ni -1.02 0.82 -2.90; Ta 2.20 2.72 0.79"}, "moving_most_across_the_top": "the guest", "at_the_end": {"neighbours": {"Ni": {"count": 2, "shortest_Å": 2.25, "mean_Å": 2.27}, "Ta": {"count": 7, "shortest_Å": 2.48, "mean_Å": 2.67}}, "charge_e": -0.86, "volume_Å³": 15.0, "moment_μB": 0.0}, "jump_Å": 2.3, "neighbours_left_behind": 4, "other_atoms_that_moved_over_1_Å": ["Ta 1.1"], "band": [[0.0, 0.0], [0.1, 0.12], [0.3, 0.65], [0.5, 0.89], [0.9, 0.92], [1.2, 0.96], [1.6, 0.87], [1.8, 0.91], [2.1, 0.85], [2.3, 0.63]], "other_bands'_tops_eV": ["0.96", "1.02", "1.19", "1.69 (unfinished)"], "moved_with_spin": false, "rise_in_the_cell's_pressure_from_start_to_top_GPa": 0.11}}, {"cell": 2, "took_the_site_of_a_host_atom": "Ta", "doubts": ["Some of these results are doubtful; see the notes after them."], "solution_energy_eV": {"r²SCAN": -0.57, "PBEsol": -0.82, "RPBE": -0.61}, "barrier_eV": {"r²SCAN": 0.52, "PBEsol": 0.53, "RPBE": 0.5}, "top_over_the_element_eV": {"r²SCAN": -0.05, "PBEsol": -0.29, "RPBE": -0.11}, "end_over_start_eV": {"r²SCAN": 0.06, "PBEsol": 0.23, "RPBE": 0.17}, "log10_of_the_hop's_rate_per_s": {"100 °C": {"r²SCAN": 5.9, "PBEsol": 5.7, "RPBE": 6.2, "spread": 0.5}, "400 °C": {"r²SCAN": 9.3, "PBEsol": 9.2, "RPBE": 9.4, "spread": 0.2}}, "in_r²SCAN": {"start's_distance_from_the_void_Å": 1.7, "at_the_start": {"neighbours": {"Ni": {"count": 1, "shortest_Å": 2.35, "mean_Å": 2.35}, "Ta": {"count": 8, "shortest_Å": 2.51, "mean_Å": 2.76}}, "charge_e": -1.01, "volume_Å³": 17.0, "moment_μB": 0.0, "atoms_near": "Ni -0.24 2.23 -0.70; Ta 1.72 0.60 -1.73; Ta -1.01 -1.93 1.37; Ta -2.59 0.43 0.08; Ta 2.43 -0.07 1.27; Ta 1.10 -2.52 -0.58; Ta -1.07 0.70 2.54; Ta -1.18 -1.66 -1.99; Ni 1.66 2.27 0.64; Ta -1.77 1.14 -2.33; Ni 1.57 -2.48 1.84; Ni -0.63 3.03 1.63"}, "host_atoms_displaced_over_1_Å_at_the_start": {"Ni": 2, "Ta": 2}, "rise_in_the_cell's_pressure_on_insertion_GPa": 1.8, "estimated_change_at_a_relaxed_volume_eV": {"solution_energy": -0.06, "barrier": -0.01}, "at_the_top": {"neighbours": {"Ni": {"count": 3, "shortest_Å": 2.31, "mean_Å": 2.39}, "Ta": {"count": 7, "shortest_Å": 2.44, "mean_Å": 2.67}}, "charge_e": -0.9, "volume_Å³": 15.0, "moment_μB": 0.0, "atoms_near": "Ni 1.56 1.62 -0.51; Ni -0.87 2.16 0.50; Ta -1.60 -0.05 1.84; Ni -0.44 1.59 -1.84; Ta 0.67 -0.60 -2.36; Ta 2.45 -0.73 0.13; Ta -2.51 -0.25 -0.99; Ta 1.25 1.28 2.08; Ta -1.09 -2.52 0.12; Ta 0.75 -1.62 2.39; Ni 1.37 -3.15 0.45"}, "moving_most_across_the_top": "Ta, 4.8 Å from the guest", "at_the_end": {"neighbours": {"Ni": {"count": 5, "shortest_Å": 2.12, "mean_Å": 2.3}, "Ta": {"count": 5, "shortest_Å": 2.61, "mean_Å": 2.85}}, "charge_e": 0.11, "volume_Å³": 12.4, "moment_μB": 0.0}, "jump_Å": 2.94, "neighbours_left_behind": 5, "other_atoms_that_moved_over_1_Å": ["Ta 1.8", "Ni 1.3", "Ni 1.2", "Ni 1.2", "Ta 1.2", "Ta 1.1", "Ta 1.1"], "band": [[0.0, 0.0], [0.7, 0.21], [1.2, 0.28], [1.3, 0.44], [1.4, 0.57], [1.4, 0.4], [1.5, -0.13], [1.6, -0.19], [2.1, 0.1], [2.4, 0.15], [2.9, 0.17]], "band's_warnings": ["neb_end_point"], "other_bands'_tops_eV": ["0.57", "2.09 (unfinished)", "2.16 (unfinished)", "2.31 (unfinished)"], "moved_with_spin": false, "rise_in_the_cell's_pressure_from_start_to_top_GPa": 0.19}, "notes_on_the_results": {"doubts": ["The motion across the top is chiefly that of other atoms, so the barrier of the hopping atom's own step may differ."]}}, {"cell": 2, "took_the_site_of_a_host_atom": "Ni", "solution_energy_eV": {"r²SCAN": -1.1, "PBEsol": -1.21, "RPBE": -0.88}, "barrier_eV": {"r²SCAN": 1.54, "PBEsol": 1.56, "RPBE": 1.36}, "top_over_the_element_eV": {"r²SCAN": 0.44, "PBEsol": 0.36, "RPBE": 0.47}, "end_over_start_eV": {"r²SCAN": 1.06, "RPBE": 0.84}, "log10_of_the_hop's_rate_per_s": {"100 °C": {"r²SCAN": -7.9, "PBEsol": -8.2, "RPBE": -5.4, "spread": 2.8}, "400 °C": {"r²SCAN": 1.6, "PBEsol": 1.4, "RPBE": 3.0, "spread": 1.6}}, "in_r²SCAN": {"start's_distance_from_the_void_Å": 1.8, "at_the_start": {"neighbours": {"Ni": {"count": 4, "shortest_Å": 2.23, "mean_Å": 2.44}, "Ta": {"count": 7, "shortest_Å": 2.67, "mean_Å": 2.82}}, "charge_e": -0.57, "volume_Å³": 15.3, "moment_μB": 0.0, "atoms_near": "Ni -1.45 1.07 -1.32; Ni 1.34 -0.55 1.90; Ni -0.38 2.43 0.12; Ta -0.95 0.73 2.39; Ni 1.48 1.71 1.45; Ta 0.73 -2.39 -1.02; Ta 2.69 -0.40 -0.21; Ta 0.92 0.83 -2.46; Ta -2.68 -0.87 0.67; Ta -0.57 -2.18 1.86; Ta -1.49 -1.24 -2.37"}, "host_atoms_displaced_over_1_Å_at_the_start": {"Ni": 2, "Ta": 1}, "rise_in_the_cell's_pressure_on_insertion_GPa": 1.72, "estimated_change_at_a_relaxed_volume_eV": {"solution_energy": -0.06, "barrier": -0.06}, "at_the_top": {"neighbours": {"Ni": {"count": 4, "shortest_Å": 2.11, "mean_Å": 2.21}, "Ta": {"count": 5, "shortest_Å": 2.47, "mean_Å": 2.81}}, "charge_e": 0.12, "volume_Å³": 12.6, "moment_μB": 0.0, "atoms_near": "Ni 0.10 -1.55 1.43; Ni -1.92 0.46 -0.91; Ni -0.96 1.84 0.78; Ni 1.16 0.65 1.94; Ta 0.42 0.13 -2.43; Ta 2.37 -1.26 0.22; Ta 1.49 2.30 -0.25; Ta -1.45 0.00 2.65; Ta 0.16 -3.02 -0.67; Ni -0.86 2.52 -2.02; Ta -2.02 -1.90 -2.04; Ni 3.42 0.96 0.45"}, "moving_most_across_the_top": "Ni, 2.1 Å from the guest", "at_the_end": {"neighbours": {"Ni": {"count": 3, "shortest_Å": 2.14, "mean_Å": 2.39}, "Ta": {"count": 6, "shortest_Å": 2.51, "mean_Å": 2.7}}, "charge_e": -0.35, "volume_Å³": 14.3, "moment_μB": 0.0}, "jump_Å": 2.57, "neighbours_left_behind": 7, "other_atoms_that_moved_over_1_Å": ["Ni 2.1"], "band": [[0.0, 0.0], [0.5, 0.68], [1.0], [1.4, 1.03], [1.2, 0.67], [1.3, 0.86], [1.8, 0.88], [2.3, 1.03], [2.6, 0.92], [2.6, 1.01], [2.6, 0.92]], "band's_warnings": ["neb_end_point"], "other_bands'_tops_eV": ["1.43", "1.50", "1.50 (unfinished)", "1.59 (unfinished)", "1.85 (unfinished)"], "moved_with_spin": false, "rise_in_the_cell's_pressure_from_start_to_top_GPa": 0.74}}, {"cell": 3, "solution_energy_eV": {"r²SCAN": -0.74, "PBEsol": -0.85, "RPBE": -0.75}, "barrier_eV": {"r²SCAN": 1.41, "PBEsol": 1.3, "RPBE": 1.26}, "top_over_the_element_eV": {"r²SCAN": 0.67, "PBEsol": 0.45, "RPBE": 0.5}, "end_over_start_eV": {"r²SCAN": 1.13, "PBEsol": 1.14, "RPBE": 1.11}, "log10_of_the_hop's_rate_per_s": {"100 °C": {"r²SCAN": -6.2, "PBEsol": -4.7, "RPBE": -4.1, "spread": 2.1}, "400 °C": {"r²SCAN": 2.6, "PBEsol": 3.4, "RPBE": 3.7, "spread": 1.1}}, "in_r²SCAN": {"start's_distance_from_the_void_Å": 0.5, "at_the_start": {"neighbours": {"Ni": {"count": 5, "shortest_Å": 2.19, "mean_Å": 2.38}, "Ta": {"count": 4, "shortest_Å": 2.5, "mean_Å": 2.55}}, "charge_e": -0.31, "volume_Å³": 12.7, "moment_μB": 0.0, "atoms_near": "Ni -0.84 1.97 -0.45; Ni -1.21 -0.83 1.70; Ni -0.41 -0.24 -2.20; Ta 0.87 1.07 2.08; Ta -0.38 -2.44 -0.53; Ta 2.22 -0.35 -1.17; Ni 1.37 -1.68 1.33; Ta -2.59 -0.36 -0.44; Ni 1.63 2.13 -0.23; Ni -2.33 1.33 1.33; Ni 0.45 2.19 -2.42"}, "host_atoms_displaced_over_1_Å_at_the_start": {}, "rise_in_the_cell's_pressure_on_insertion_GPa": 1.95, "estimated_change_at_a_relaxed_volume_eV": {"solution_energy": -0.08, "barrier": -0.02}, "at_the_top": {"neighbours": {"Ni": {"count": 5, "shortest_Å": 2.17, "mean_Å": 2.47}, "Ta": {"count": 5, "shortest_Å": 2.42, "mean_Å": 2.7}}, "charge_e": -0.29, "volume_Å³": 13.2, "moment_μB": 0.0, "atoms_near": "Ni 0.12 -1.87 1.10; Ni -2.18 -0.34 0.85; Ta -0.40 1.79 1.57; Ta 1.11 0.17 -2.16; Ni -1.64 1.70 -0.85; Ni 2.25 -1.14 -0.18; Ta -1.42 -1.92 -1.23; Ni 0.67 2.56 -0.86; Ta 2.37 1.34 0.58; Ni -0.84 -0.46 2.83; Ta 1.62 -0.22 2.71; Ni -1.48 0.08 -2.83; Ni 1.08 -2.54 -1.74"}, "moving_most_across_the_top": "the guest", "at_the_end": {"neighbours": {"Ni": {"count": 4, "shortest_Å": 2.14, "mean_Å": 2.37}, "Ta": {"count": 6, "shortest_Å": 2.57, "mean_Å": 2.76}}, "charge_e": -0.34, "volume_Å³": 14.0, "moment_μB": 0.0}, "jump_Å": 2.33, "neighbours_left_behind": 5, "other_atoms_that_moved_over_1_Å": ["Ni 1.5"], "band": [[0.0, 0.0], [0.6, 0.67], [1.4, 1.4], [1.7, 1.28], [1.8, 1.31], [2.0, 1.34], [2.1, 1.16], [2.3, 1.15]], "other_bands'_tops_eV": ["1.40", "1.40", "2.09", "1.87 (unfinished)"], "moved_with_spin": false, "rise_in_the_cell's_pressure_from_start_to_top_GPa": 0.22}}, {"cell": 3, "doubts": ["Some of these results are doubtful; see the notes after them."], "solution_energy_eV": {"r²SCAN": 0.07, "PBEsol": -0.14, "RPBE": -0.04}, "barrier_eV": {"r²SCAN": 1.0, "PBEsol": 1.18, "RPBE": 0.94}, "top_over_the_element_eV": {"r²SCAN": 1.07, "PBEsol": 1.04, "RPBE": 0.9}, "end_over_start_eV": {"r²SCAN": 0.07, "PBEsol": 0.1, "RPBE": 0.0}, "log10_of_the_hop's_rate_per_s": {"100 °C": {"r²SCAN": -0.7, "PBEsol": -3.1, "RPBE": 0.2, "spread": 3.3}, "400 °C": {"r²SCAN": 5.6, "PBEsol": 4.3, "RPBE": 6.1, "spread": 1.8}}, "in_r²SCAN": {"start's_distance_from_the_void_Å": 1.1, "at_the_start": {"neighbours": {"Ni": {"count": 4, "shortest_Å": 2.22, "mean_Å": 2.37}, "Ta": {"count": 5, "shortest_Å": 2.54, "mean_Å": 2.67}}, "charge_e": -0.26, "volume_Å³": 13.3, "moment_μB": 0.0, "atoms_near": "Ni -0.60 -1.84 1.10; Ni 2.00 -0.90 0.50; Ni -1.18 0.46 1.86; Ta -2.47 0.36 -0.46; Ta 1.99 1.26 -0.97; Ta -0.16 0.13 -2.56; Ta 0.68 1.98 1.73; Ni -1.60 -1.91 -1.21; Ta 0.87 -2.78 -0.75; Ni 2.14 -1.13 -2.05; Ni 0.03 3.20 -0.38; Ta 1.24 -0.80 2.91; Ni -1.75 2.40 -1.93; Ta -2.13 2.75 0.88"}, "host_atoms_displaced_over_1_Å_at_the_start": {"Ni": 1, "Ta": 4}, "rise_in_the_cell's_pressure_on_insertion_GPa": 2.32, "estimated_change_at_a_relaxed_volume_eV": {"solution_energy": -0.11, "barrier": -0.02}, "at_the_top": {"neighbours": {"Ni": {"count": 5, "shortest_Å": 2.13, "mean_Å": 2.28}, "Ta": {"count": 4, "shortest_Å": 2.46, "mean_Å": 2.52}}, "charge_e": -0.23, "volume_Å³": 11.8, "moment_μB": 0.0, "atoms_near": "Ni -1.91 -0.95 -0.09; Ni -0.52 -0.50 2.07; Ni 2.02 0.07 -1.09; Ni -0.04 -1.11 -2.10; Ni 1.94 -0.16 1.39; Ta -0.22 1.51 -1.92; Ta 1.23 -2.14 0.01; Ta 1.07 2.07 0.87; Ta -2.09 1.56 0.53; Ni -0.93 -2.92 1.05; Ni -2.10 -0.08 -2.57; Ni -0.92 1.94 2.78"}, "moving_most_across_the_top": "Ni, 4.0 Å from the guest", "at_the_end": {"neighbours": {"Ni": {"count": 5, "shortest_Å": 2.26, "mean_Å": 2.36}, "Ta": {"count": 5, "shortest_Å": 2.56, "mean_Å": 2.7}}, "charge_e": -0.27, "volume_Å³": 12.6, "moment_μB": 0.0}, "jump_Å": 2.11, "neighbours_left_behind": 3, "other_atoms_that_moved_over_1_Å": ["Ni 1.8", "Ni 1.6", "Ta 1.6", "Ni 1.4", "Ta 1.3", "Ni 1.2", "Ni 1.1", "Ta 1.0", "Ta 1.0"], "band": [[0.0, 0.0], [1.1, 0.92], [1.6, 0.92], [1.5, 0.26], [1.6, 1.09], [1.9, 0.66], [2.1, 0.13]], "other_bands'_tops_eV": ["1.22", "1.79", "1.38 (unfinished)", "1.60 (unfinished)", "1.61 (unfinished)", "2.02 (unfinished)"], "moved_with_spin": false, "rise_in_the_cell's_pressure_from_start_to_top_GPa": 0.22}, "notes_on_the_results": {"doubts": ["The motion across the top is chiefly that of other atoms, so the barrier of the hopping atom's own step may differ."]}}], "run_times": ["a search for paths on the learned potential PET-MAD-S 1.6 (101 atoms): 4,115 s on 16 vCPUs (AMD EPYC).", "r²SCAN relaxations and elastic bands in our DFT code, for a guest in a void, 15 runs (101 atoms): 50 to 149 s each on one H100.", "searches for saddles and their ends with a learned potential, and not DFT, 7 runs (101 atoms): 89 to 153 s each on one shared H100.", "searches for lower electronic states, and single points in r²SCAN, PBEsol and RPBE, in our DFT code, 7 runs (100 to 101 atoms): 60 to 212 s each on one H100.", "a search for paths on the learned potential PET-MAD-S 1.6, 2 runs (101 atoms): 2,324 to 2,778 s each on 4 vCPUs (AMD EPYC).", "r²SCAN relaxation of an element's crystal in our DFT code (2 atoms): 6 s on 8 vCPUs (AMD EPYC).", "PBEsol relaxation of an element's crystal in our DFT code (2 atoms): 5 s on 8 vCPUs (AMD EPYC).", "RPBE relaxation of an element's crystal in our DFT code (2 atoms): 6 s on 8 vCPUs (AMD EPYC).", "searches for lower electronic states, and single points in r²SCAN, PBEsol and RPBE, in our DFT code, 2 runs (100 atoms): 58 to 72 s each on one H200."]}